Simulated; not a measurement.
{"formula": "GdAgGe", "space_group": "P-62m", "property": "Mössbauer parameters", "of": {"nucleus": "155Gd"}, "method": {"name": "r²SCAN", "program": "dft", "known_error": "In our tests its isomer shifts missed 17 measured ones by 0.02 mm/s on average, of a range of 0.7."}, "notes": ["The parameters are for atoms at rest. Velocities are for the γ ray of 86.5 keV. The coupling is eQVzz, for the ground level's tabulated quadrupole moment Q of +1270 mb (Stone, IAEA, INDC(NDS)-0833, 2021).", "The isomer shift is against a source in SmPd₃, from the density at the nucleus by a straight line that is fitted to the measured shifts of 17 sites. Thirteen of those sites are in closely related silicides, and none is in an oxide. In our tests on three metals, Vzz was 0.4 to 1.6 times the measured one.", "Spin–orbit coupling is left out, which can move the gradients at and beside Gd. In our tests it moved some heavy elements' by next to nothing, and Bi's in Bi₂Se₃ by over half.", "The gradients are those of the magnetic state, whose order, uneven filling of the orbitals or slight distortion can give a site a gradient or an asymmetry that the structure's symmetry forbids.", "A range runs over a site's atoms, which the magnetic state makes differ.", "The remaining notes are on the crystal's structure and ground state.", "r²SCAN can choose the wrong magnetic order in a metal."], "caution": "The crystal's structure or ground state is in some doubt; see the notes after the results.", "values": {"sites": {"Gd": {"isomer_shift_mm_per_s": 0.48, "quadrupole_coupling_mm_per_s": {"from": 3.09, "to": 3.2}, "Vzz_1e21_V_per_m2": {"from": 7.01, "to": 7.26}, "asymmetry": 0.43, "Vzz_axis": "at right angles to c (towards a neighbouring Ge)"}}}, "structure": {"cell": {"a": 7.19, "c": 4.241}, "sites": [["Gd", "3f", 0.4153, 0, 0], ["Ag", "3g", 0.7502, 0, 0.5], ["Ge", "1a", 0, 0, 0], ["Ge", "2d", "1/3", "2/3", 0.5]], "relaxed_in": "r²SCAN", "starting_structure": "a measured one from the Crystallography Open Database"}, "ground_state": {"method": "r²SCAN", "program": "dft", "energy_above_hull_meV_per_atom": 0, "magnetic_order": "antiferromagnetic", "kind_of_order_is_decided_in_this_method": false}, "notes_on_the_results": {"notes": ["No hyperfine field is given, since in our tests at Eu and Gd its contact part was 3 to 8 times the whole measured field.", "The remaining notes are on the crystal's structure and ground state.", "Learned potentials relaxed some other structures of this formula and put them higher, and DFT didn't calculate them, so one may still be lower.", "The magnetic order is undecided, since the lowest states are too close to rank with confidence."]}, "run_times": {"this_property": ["r²SCAN single point with electric field gradients, 2 runs (18 atoms, spin-polarised): 98 s (240 k-points) and 3.5 min (504 k-points) on 16 vCPUs (AMD EPYC)."]}}